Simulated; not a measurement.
{"formula": "In2V0.375Ti0.625O5", "space_group": "Pna2_1", "property": "random alloy", "of": {"alloy": "In2V1-xTixO5", "x": 0.625}, "method": {"name": "r²SCAN+U (U = 1.4 eV on Ti and 1 eV on V) on a special quasirandom cell of 128 atoms, at 0 K and without the entropy of mixing; the gap is HSE06's without spin–orbit coupling, from that cell's highest filled level to its lowest empty one", "program": "The DFT code, and icet 4.0 for the arrangement", "known_error": "In our tests on seven magnetic oxides of Ti or V, HSE06's gap was 0.9 to 2.2 eV wider than the measured one."}, "notes": ["The gap is that of one small arrangement, whose outermost levels may lie on a few atoms, so it can differ in a larger cell.", "In our tests two codes' mixing energies differed by up to 1.3 meV per atom, which here would be 0.04 eV in the interaction parameter.", "HSE06 can hold up the moments of an open d shell, and open a false gap in a compound that is really a metal, or make a real gap far too wide.", "r²SCAN+U can choose the wrong magnetic order for an end member, or give one to a crystal that really has none.", "The formation energy is relative to tetragonal In, Ti's fitted energy, V's fitted energy and O₂'s fitted energy.", "The TiO₂ on the hull lies 8 meV per atom below its usual form, which is in space group P4_2/mnm (COD 9001681)."], "caution": "Some of these results are doubtful; see the notes after them.", "values": {"band_gap_eV": 2.21, "mixing_energy_meV_per_atom": 0.1, "interaction_parameter_eV_per_shared_site": 0.003, "formation_energy_eV_per_atom": -2.331, "net_spin_moment_μB_per_atom": 0.05, "mean_sizes_of_spin_moments_in_atomic_spheres_μB": {"V": 0.74}, "density_g_per_cm3": 6.29, "volume_Å3_per_atom": 11.84, "volume_above_vegards_law_percent": 0.0}, "structure": {"cell": {"a": 7.267, "b": 14.939, "c": 3.489}, "sites": [["In", "4a", 0.099, 0.084, -0.0004], ["In", "4a", 0.1715, 0.7394, 0], [{"V": 0.375, "Ti": 0.625}, "4a", 0.109, 0.4227, 0.9953], ["O", "4a", 0.0617, 0.1758, 0.4999], ["O", "4a", 0.0716, 0.4533, 0.4992], ["O", "4a", 0.1279, 0.6489, 0.4993], ["O", "4a", 0.1544, 0.9956, 0.4995], ["O", "4a", 0.2424, 0.3206, 0.0011]], "relaxed_in": "r²SCAN+U", "starting_structure": "one between the relaxed In2VO5 and In2TiO5, both begun in the structure of In2VO5, which is a measured one from the Crystallography Open Database"}, "ground_state": {"method": "r²SCAN+U", "program": "dft", "energy_above_hull_meV_per_atom": 0}, "notes_on_the_results": {"notes": ["The cell's spins were started in the ferromagnetic order that was found for In2VO5, with its ions' orbitals filled as in the end members. No other start was tried, so a lower state may exist, and a real alloy's spins may be disordered. The mixing energy is taken from each end member's own lowest state, which for In2TiO5 has no moments.", "A U can give moments to a compound with one d electron that really has none, as it does the metal SrVO₃, and VO₂, whose ions really pair. An end member here has similarly small moments, so the alloy's values may share that doubt.", "The structure is the supercell's average, in In2VO5's symmetry, and the atoms lie up to 0.13 Å from its sites. A learned potential took the relaxation's first steps, and DFT finished it."]}, "run_times": {"this_property": ["The learned potential PET-OMat, first guess at the structure, which DFT may not use (32 atoms): 11 s on 4 vCPUs (AMD EPYC).", "r²SCAN+U single point, 8 runs (32 atoms): from 31 s (16 k-points, spin-polarised, light settings) to 5.8 min (128 k-points, spin-polarised) on 4 vCPUs, summing to 13 min.", "r²SCAN+U single point, 12 runs (spin-polarised, light settings): from 24 s (32 atoms, 56 k-points) to 67 s (64 atoms, 28 k-points) on 16 vCPUs (AMD EPYC), summing to 7.8 min.", "r²SCAN+U search for the lowest filling of the orbitals, 3 runs (32 atoms, 10 k-points, spin-polarised, light settings): 19 s to 6.7 min each on 4 vCPUs (AMD EPYC), summing to 7.9 min.", "r²SCAN+U relaxation, 4 runs (32 atoms, spin-polarised): from 40 s to 55 s (both of those: 108 k-points, 2 steps) on 16 vCPUs (AMD EPYC), summing to 3.3 min.", "r²SCAN+U relaxation (32 atoms, 56 k-points, spin-polarised, 5 steps): 7 s on one H100 GPU.", "r²SCAN+U relaxation (32 atoms, 56 k-points, spin-polarised, 2 steps): 2.9 min on 4 vCPUs (Intel Xeon 6975P-C).", "r²SCAN+U single point with band energies (32 atoms, 108 k-points, bands at 103 k-points, spin-polarised): 2.2 min on 16 vCPUs (Intel Xeon).", "r²SCAN+U single point with band energies (32 atoms, 108 k-points, bands at 27 k-points, spin-polarised): 5 s on one H100 GPU.", "The learned potential PET-MAD, first guess at the structure, which DFT may not use (32 atoms): 17 s on 4 vCPUs (Intel Xeon).", "r²SCAN+U single point (32 atoms, 30 k-points, spin-polarised): 59 s on 4 vCPUs (Intel Xeon).", "r²SCAN+U single point, 2 runs: 13 s (32 atoms, 108 k-points) and 22 min (128 atoms, 32 k-points, spin-polarised) on 16 vCPUs (Intel Xeon).", "r²SCAN+U relaxation, 2 runs: 29 s (32 atoms, 30 k-points, 8 steps) and 21 min (128 atoms, 18 k-points, spin-polarised, 7 steps) on 16 vCPUs (Intel Xeon).", "r²SCAN+U single point with band energies, 4 runs: from 24 s (32 atoms, 108 k-points, bands at 25 k-points) to 54 min (128 atoms, 32 k-points, bands at 94 k-points, spin-polarised) on 16 vCPUs (Intel Xeon), summing to 76 min.", "The learned potential PET-OMat, relaxations of the shaken end members, with the choice of their supercell (128 atoms): 37 s on 4 vCPUs (Intel Xeon).", "icet and the learned potential PET-OMat, search for a special quasirandom structure, and its relaxation to start DFT from (128 atoms): 50 s on 4 vCPUs (Intel Xeon).", "r²SCAN+U relaxation, unconverged, 5 runs (128 atoms, 18 k-points, spin-polarised): from 28 min to 40 min (both of those: 7 steps) on 16 vCPUs (Intel Xeon), summing to 2.7 h.", "HSE06 single point with band energies (128 atoms, 4 k-points, bands at 2 k-points, spin-polarised): 15 min on 32 vCPUs (Intel Xeon).", "Together these used 88 vCPU-hours and 12 s of an H100.", "Its runs, timed or not, include those on its pure end members."]}}